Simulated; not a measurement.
{"material": "Na(110) on Al-ended Ta₂AlC(0001) (211 MAX structure)", "family": "metal films on conducting carbides and nitrides", "design": {"metal": "Na(110)", "substrate": "Ta2AlC(0001):Al"}, "interface": "Na(110) on Al-ended Ta₂AlC(0001) (211 MAX structure)", "metal_structure": "bcc", "model": "A clean film on a clean face, at 0 K. It is strained to a common cell with at least six of its atoms to a layer, and never to a smaller one or a multiple of that, even where the two lattices match, so it usually meets the face at many different sites. The work of adhesion is the work to part them, or twice the metal's surface energy if that is less. The contact angle follows from it by the Young–Dupré equation.", "method": "r²SCAN+rVV10 with PAW at 450 eV, in the DFT code. The learned potential PET-MAD searched for the face's reconstruction and the film's placing, and DFT relaxed the lowest that it found, with the ceramic's lower half held and the film's outer layers rigid. There is no dipole correction. Each material's crystal and surface energy, and an insulator's band edges, were calculated once beforehand, and aren't among this design's timed runs.", "check_against_measurements": {"summary": "The work of adhesion was compared with published wetting, mostly read at second hand (Samsonov 1980, Xiao 1996, Nicholas 1998, Frage 2002, and others). Nearly all is of liquid drops, whose works were divided by 0.78, the median ratio of the liquids' measured tensions to the calculated surface energies. Only six pairs on these crystals were scored, too few for a verdict. Changes between Ag, Cu, Co and Ni on TiN were 0.89 J/m² off, against 1.68 for predicting none. The one change of substrate was 2.7 J/m² off, against a single doubtful angle for Co on ZrN, so the least change is supported only for a change of metal. On TiN and TiC, Ag, Cu, Co and Sn came out 0.5 to 1.2 J/m² too high. Pairs that reacted in the laboratory or were disputed were left out, though some are allowed here, such as Co on TiC. The angle was not scored, and the height is unchecked. Those six are all on the rock salt structure. Two that were found later, Cu on Mo₂C and Ag on Ti₂SnC, were missed by 0.1 and 0.2 J/m². The second was calculated to wet fully, so its value is just twice silver's surface energy. The other structures are unchecked, as are films of Sb, Bi and compounds.", "properties": {"work of adhesion": {"bar": "missed, with an error in a change of 1.30 J/m² where at most 0.45 was allowed, on 4 independent changes where 8 were needed", "least_change_taken_as_resolved": "1.5 J/m²"}}}, "warnings": ["This face's ending names its highest atoms, or an ionic crystal's highest cation, which needn't make up its whole outer plane."], "work_of_adhesion_J_per_m2": 0.53, "work_to_part_J_per_m2": 1.14, "work_to_part_before_sides_relax_J_per_m2": 1.18, "work_to_part_by_PET_MAD_J_per_m2": 0.95, "given_back_as_sides_relax_J_per_m2": {"film": 0.02, "ceramic": 0.02}, "contact_angle_degrees": 0, "metal_surface_energy_J_per_m2": 0.26, "ceramic_surface_energy_mean_of_both_faces_J_per_m2": 2.78, "first_layer_above_highest_ceramic_atom_angstrom": 2.68, "first_layer_to_nearest_ceramic_atom": {"Na–Al": {"least_angstrom": 3.03, "mean_angstrom": 3.09, "film_atoms": 6, "film_atoms_near_the_least": 6, "near_means_within_angstrom": 0.35}, "Na–Ta": {"least_angstrom": 4.95, "mean_angstrom": 5.09, "film_atoms": 6, "film_atoms_near_the_least": 6, "near_means_within_angstrom": 0.35}, "Na–C": {"least_angstrom": 6.25, "mean_angstrom": 6.34, "film_atoms": 6, "film_atoms_near_the_least": 6, "near_means_within_angstrom": 0.35}}, "in_the_top_angstrom_of_a_cell_of_the_bare_face": "1 Al", "area_angstrom2": 73.4, "film_principal_strains": [0.0175, -0.0404], "angle_as_laid_between_film_shortest_in_plane_bond_and_face_shortest_repeat_degrees": 13.9, "k_mesh": [3, 3, 1], "crystals": ["Ta₂AlC is indexed in P63/mmc, with a = 3.069 Å, c = 13.909 Å, as DFT relaxed it. It started from the Materials Project's entry mp-1025441, which PET-MAD relaxed first."], "structure_relaxed_by_PET_MAD": {"cell_angstrom": [[6.137, 5.315, 0.0], [-4.603, 7.973, 0.0], [0.0, 0.0, 34.524]], "elements": ["Al", "Al", "Al", "Al", "Al", "Al", "Al", "Al", "Al", "Ta", "Ta", "Ta", "Ta", "Ta", "Ta", "Ta", "Ta", "Ta", "C", "C", "C", "C", "C", "C", "C", "C", "C", "Ta", "Ta", "Ta", "Ta", "Ta", "Ta", "Ta", "Ta", "Ta", "Al", "Al", "Al", "Al", "Al", "Al", "Al", "Al", "Al", "Ta", "Ta", "Ta", "Ta", "Ta", "Ta", "Ta", "Ta", "Ta", "C", "C", "C", "C", "C", "C", "C", "C", "C", "Ta", "Ta", "Ta", "Ta", "Ta", "Ta", "Ta", "Ta", "Ta", "Na", "Na", "Na", "Na", "Na", "Na", "Na", "Na", "Na", "Na", "Na", "Na", "Na", "Na", "Na", "Na", "Na", "Na", "Na", "Na", "Na", "Na", "Na", "Na"], "positions_angstrom": [[3.074, 8.86, 17.244], [-1.531, 6.256, 17.213], [0.036, 8.857, 17.258], [4.536, 6.153, 17.19], [-0.018, 3.528, 17.264], [1.524, 6.134, 17.22], [1.59, 11.567, 17.179], [-3.118, 8.89, 17.216], [3.139, 3.492, 17.21], [-1.531, 4.43, 14.993], [0.007, 7.088, 14.985], [1.544, 9.744, 14.984], [-0.004, 1.773, 14.982], [1.538, 4.417, 14.988], [3.065, 7.084, 14.982], [-3.06, 7.096, 14.967], [-1.524, 9.738, 14.983], [4.61, 4.426, 14.965], [3.076, 10.631, 13.725], [-1.524, 7.973, 13.718], [0.007, 10.627, 13.72], [4.603, 7.974, 13.728], [0.006, 5.313, 13.731], [1.539, 7.973, 13.724], [6.142, 5.318, 13.717], [1.539, 2.653, 13.726], [3.07, 5.313, 13.724], [3.072, 8.859, 12.46], [-1.529, 6.199, 12.46], [0.005, 8.859, 12.457], [4.602, 6.204, 12.457], [-0.0, 3.544, 12.462], [1.534, 6.2, 12.46], [1.539, 11.516, 12.455], [-3.066, 8.862, 12.456], [3.068, 3.542, 12.458], [-1.534, 4.429, 10.207], [-0.0, 7.087, 10.207], [1.534, 9.744, 10.207], [-0.0, 1.772, 10.207], [1.534, 4.429, 10.207], [3.069, 7.087, 10.207], [-3.069, 7.087, 10.207], [-1.534, 9.744, 10.207], [4.603, 4.429, 10.207], [3.07, 8.859, 7.965], [-1.532, 6.201, 7.965], [0.002, 8.859, 7.965], [4.605, 6.201, 7.965], [0.002, 3.544, 7.965], [1.536, 6.201, 7.965], [1.536, 11.516, 7.965], [-3.067, 8.859, 7.965], [3.07, 3.544, 7.965], [-3.067, 5.316, 6.7], [-1.532, 7.973, 6.7], [0.002, 10.631, 6.7], [-1.532, 2.658, 6.7], [0.002, 5.316, 6.7], [1.536, 7.973, 6.7], [-4.601, 7.973, 6.7], [1.536, 2.658, 6.7], [3.071, 5.316, 6.7], [-1.532, 4.43, 5.5], [0.003, 7.088, 5.5], [1.537, 9.745, 5.5], [0.003, 1.773, 5.5], [1.537, 4.43, 5.5], [3.071, 7.088, 5.5], [-3.066, 7.088, 5.5], [-1.532, 9.745, 5.5], [4.606, 4.43, 5.5], [5.597, 6.678, 19.963], [4.5, 10.06, 19.917], [4.371, 13.54, 19.907], [8.011, 9.46, 19.925], [7.914, 12.932, 19.911], [0.666, 10.953, 19.965], [3.685, 5.287, 22.953], [3.159, 8.811, 23.052], [2.625, 12.337, 22.949], [6.763, 7.953, 23.059], [6.223, 11.476, 22.951], [5.684, 14.986, 23.061], [5.205, 6.606, 26.047], [4.693, 10.149, 26.047], [4.182, 13.693, 26.047], [8.274, 9.264, 26.047], [7.762, 12.807, 26.047], [1.113, 11.035, 26.047], [3.67, 5.277, 29.024], [3.159, 8.821, 29.024], [2.648, 12.364, 29.024], [6.739, 7.935, 29.024], [6.228, 11.478, 29.024], [5.716, 15.022, 29.024]]}, "structure_relaxed_by_DFT": {"cell_angstrom": [[6.137, 5.315, 0.0], [-4.603, 7.973, 0.0], [0.0, 0.0, 34.524]], "elements": ["Al", "Al", "Al", "Al", "Al", "Al", "Al", "Al", "Al", "Ta", "Ta", "Ta", "Ta", "Ta", "Ta", "Ta", "Ta", "Ta", "C", "C", "C", "C", "C", "C", "C", "C", "C", "Ta", "Ta", "Ta", "Ta", "Ta", "Ta", "Ta", "Ta", "Ta", "Al", "Al", "Al", "Al", "Al", "Al", "Al", "Al", "Al", "Ta", "Ta", "Ta", "Ta", "Ta", "Ta", "Ta", "Ta", "Ta", "C", "C", "C", "C", "C", "C", "C", "C", "C", "Ta", "Ta", "Ta", "Ta", "Ta", "Ta", "Ta", "Ta", "Ta", "Na", "Na", "Na", "Na", "Na", "Na", "Na", "Na", "Na", "Na", "Na", "Na", "Na", "Na", "Na", "Na", "Na", "Na", "Na", "Na", "Na", "Na", "Na", "Na"], "positions_angstrom": [[3.07, 8.87, 17.205], [-1.536, 6.296, 17.163], [0.039, 8.862, 17.206], [4.514, 6.136, 17.136], [-0.019, 3.519, 17.227], [1.51, 6.13, 17.176], [1.61, 11.595, 17.117], [-3.129, 8.893, 17.163], [3.177, 3.479, 17.163], [-1.532, 4.432, 14.948], [0.009, 7.088, 14.928], [1.543, 9.747, 14.93], [-0.007, 1.773, 14.928], [1.54, 4.413, 14.941], [3.064, 7.086, 14.929], [-3.062, 7.1, 14.901], [-1.525, 9.736, 14.926], [4.608, 4.425, 14.898], [3.072, 10.631, 13.678], [-1.527, 7.972, 13.665], [0.001, 10.624, 13.669], [4.595, 7.977, 13.684], [0.002, 5.311, 13.691], [1.533, 7.976, 13.676], [6.135, 5.32, 13.662], [1.532, 2.651, 13.681], [3.061, 5.313, 13.678], [3.066, 8.86, 12.423], [-1.532, 6.196, 12.421], [-0.001, 8.857, 12.416], [4.594, 6.205, 12.418], [-0.007, 3.544, 12.427], [1.528, 6.198, 12.424], [1.533, 11.513, 12.413], [-3.072, 8.862, 12.415], [3.06, 3.541, 12.419], [-1.534, 4.429, 10.207], [0.0, 7.087, 10.207], [1.534, 9.744, 10.207], [0.0, 1.772, 10.207], [1.534, 4.429, 10.207], [3.069, 7.087, 10.207], [-3.069, 7.087, 10.207], [-1.534, 9.744, 10.207], [4.603, 4.429, 10.207], [3.07, 8.859, 7.965], [-1.532, 6.201, 7.965], [0.002, 8.859, 7.965], [4.605, 6.201, 7.965], [0.002, 3.544, 7.965], [1.536, 6.201, 7.965], [1.536, 11.516, 7.965], [-3.067, 8.859, 7.965], [3.07, 3.544, 7.965], [-3.067, 5.316, 6.7], [-1.532, 7.973, 6.7], [0.002, 10.631, 6.7], [-1.532, 2.658, 6.7], [0.002, 5.316, 6.7], [1.536, 7.973, 6.7], [-4.601, 7.973, 6.7], [1.536, 2.658, 6.7], [3.071, 5.316, 6.7], [-1.532, 4.43, 5.5], [0.003, 7.088, 5.5], [1.537, 9.745, 5.5], [0.003, 1.773, 5.5], [1.537, 4.43, 5.5], [3.071, 7.088, 5.5], [-3.066, 7.088, 5.5], [-1.532, 9.745, 5.5], [4.606, 4.43, 5.5], [5.591, 6.686, 19.923], [4.498, 10.074, 19.884], [4.385, 13.591, 19.904], [7.991, 9.434, 19.884], [7.945, 12.911, 19.917], [0.695, 10.973, 19.937], [3.679, 5.287, 22.932], [3.166, 8.82, 23.05], [2.626, 12.344, 22.936], [6.767, 7.943, 23.052], [6.22, 11.475, 22.944], [5.7, 15.0, 23.064], [5.203, 6.604, 26.048], [4.691, 10.148, 26.048], [4.18, 13.691, 26.048], [8.271, 9.262, 26.048], [7.76, 12.805, 26.048], [1.111, 11.033, 26.048], [3.668, 5.275, 29.025], [3.157, 8.819, 29.025], [2.646, 12.362, 29.025], [6.737, 7.933, 29.025], [6.226, 11.476, 29.025], [5.714, 15.02, 29.025]]}, "work_of_adhesion_is_capped": "The calculated work to part is larger than the metal's own work of cohesion, so the work of adhesion is the latter. The work to part is the interface's, and a margin of under about 0.1 J/m² doesn't settle which would break first.", "run_times": ["search of a film's placings with PET-MAD (96 atoms): 47 s on 16 vCPUs (AMD EPYC).", "r²SCAN+rVV10 relaxation of a slab, 5 runs (24 to 96 atoms): 14 to 111 s each on 16 vCPUs (AMD EPYC)."]}